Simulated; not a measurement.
{"material": "amorphous Nb₀.₇Ti₀.₃O₂.₃₅ on 4H-SiC", "family": "amorphous insulators on GaN and silicon carbide", "design": {"channel": "4H-SiC", "host": "Nb", "guest": "Ti", "share": 0.3, "nitrogen": 0}, "what": "one periodic stack of amorphous Nb₀.₇Ti₀.₃O₂.₃₅ and 4H-SiC(0001), with two interfaces", "formula": "Nb20Ti8C120H24O78Si120", "method": "Quenched from the melt with the learned potential PET-MAD, and partly relaxed in r²SCAN with the channel's inner planes held. The barriers use this stack's line-up, HSE06 edges for the channel, and dielectric-dependent PBE0 edges for the vibrating glass. The channel is two mirrored halves, whose backs are capped with hydrogen and face each other across a gap.", "check_against_measurements": {"summary": "Barriers for holes were compared with 18 photoemission values from three groups, mostly of simple oxides on GaN. A change of insulator within one group's values was 0.63 eV off, against 1.03 eV for predicting no change, but among the metal oxides alone it was hardly better than predicting no change. Barriers for electrons failed the same check (1.6 eV off, no better than no change), and oxynitrides, the interface's own dipole and the other properties are unchecked.", "properties": {"barrier for holes": {"bar": "missed, with an error in a change of 0.63 eV, where 0.5 was allowed and predicting no change gives 1.03", "least_change_taken_as_resolved": "0.65 eV"}}, "failed": {"barrier for electrons": "an error in a change of 1.63 eV, against a bar of 0.50 and 1.60 for predicting no change"}}, "known_limit": "Against 12 measured cases on GaN and SiC, ten of this method's conduction edges were within about 0.8 eV, as often high as low. MgO's was about 3 eV too low, and that of an oxide of Al and Ti 1.5 eV too high. So a change in the barrier for electrons between insulators was no better than predicting none.", "caveats": ["By our own rule, a cell is partly crystallised if its cations' strongest Bragg peak is over half a perfect crystal's. Glassy ones have 0.15 to 0.4 of it, and some lie between.", "The hybrid's gaps of these glasses can miss those of real films by about 2 eV either way. Silica's is 9.9 eV against a measured 8.9 (Afanas'ev and Stesmans, 2000), and MgO's barriers on GaN are 2.3 eV for holes and 0.1 for electrons, against a measured 1.2 and 2.8 (Supardan and colleagues, 2019)."], "quench_ps": 14.4, "partly_crystallised": false, "strongest_bragg_peak_of_the_cations": 0.358, "barriers_ev": {"electrons": -0.364, "holes": 2.539}, "r2scan_gap_at_one_k_point_ev": 1.369, "largest_force_left_ev_angstrom": 0.43, "structure_from_learned_potential": {"lattice_angstrom": [[9.228, 5.328, 0.0], [-9.228, 5.328, 0.0], [0.0, 0.0, 47.008]], "sites_fractional": [["Si", 0.9998, 0.4944, 0.5847], ["Si", 0.1627, 0.8316, 0.5822], ["Si", 0.0014, 0.0, 0.5831], ["Si", 0.1632, 0.3307, 0.5836], ["Si", 0.3339, 0.6759, 0.5853], ["Si", 0.3328, 0.1709, 0.5835], ["Si", 0.507, 0.5039, 0.5847], ["Si", 0.6669, 0.8399, 0.5835], ["Si", 0.5032, 0.0048, 0.5818], ["Si", 0.668, 0.3379, 0.5833], ["Si", 0.835, 0.6724, 0.5822], ["Si", 0.8337, 0.1679, 0.581], ["C", 0.1645, 0.6645, 0.5704], ["C", 0.3324, 0.0015, 0.5704], ["C", 0.1662, 0.1675, 0.5696], ["C", 0.3349, 0.5034, 0.5732], ["C", 0.4999, 0.8357, 0.5694], ["C", 0.5005, 0.3356, 0.5699], ["C", 0.6676, 0.6719, 0.57], ["C", 0.8352, 0.0012, 0.5695], ["C", 0.6683, 0.1716, 0.569], ["C", 0.8367, 0.5036, 0.5704], ["C", 0.0002, 0.8353, 0.5687], ["C", 0.0008, 0.3334, 0.5688], ["Si", 0.166, 0.6657, 0.5299], ["Si", 0.3331, 0.0004, 0.5297], ["Si", 0.1664, 0.1668, 0.5295], ["Si", 0.3338, 0.5009, 0.5308], ["Si", 0.4997, 0.8331, 0.5295], ["Si", 0.5, 0.3338, 0.5298], ["Si", 0.6665, 0.6676, 0.5297], ["Si", 0.8337, 0.9998, 0.5294], ["Si", 0.6669, 0.1678, 0.5292], ["Si", 0.8344, 0.5006, 0.5299], ["Si", 0.9999, 0.8336, 0.529], ["Si", 0.0003, 0.3336, 0.5292], ["C", 0.1667, 0.5, 0.5161], ["C", 0.3333, 0.8333, 0.5161], ["C", 0.1667, 1.0, 0.5161], ["C", 0.3333, 0.3333, 0.5161], ["C", 0.5, 0.6667, 0.5161], ["C", 0.5, 0.1667, 0.5161], ["C", 0.6667, 0.5, 0.5161], ["C", 0.8333, 0.8333, 0.5161], ["C", 0.6667, 1.0, 0.5161], ["C", 0.8333, 0.3333, 0.5161], ["C", 0.0, 0.6667, 0.5161], ["C", 0.0, 0.1667, 0.5161], ["Si", 0.1667, 0.5, 0.4758], ["Si", 0.3333, 0.8333, 0.4758], ["Si", 0.1667, 1.0, 0.4758], ["Si", 0.3333, 0.3333, 0.4758], ["Si", 0.5, 0.6667, 0.4758], ["Si", 0.5, 0.1667, 0.4758], ["Si", 0.6667, 0.5, 0.4758], ["Si", 0.8333, 0.8333, 0.4758], ["Si", 0.6667, 1.0, 0.4758], ["Si", 0.8333, 0.3333, 0.4758], ["Si", 0.0, 0.6667, 0.4758], ["Si", 0.0, 0.1667, 0.4758], ["C", 0.1667, 0.6667, 0.4624], ["C", 0.3333, 0.0, 0.4624], ["C", 0.1667, 0.1667, 0.4624], ["C", 0.3333, 0.5, 0.4624], ["C", 0.5, 0.8333, 0.4624], ["C", 0.5, 0.3333, 0.4624], ["C", 0.6667, 0.6667, 0.4624], ["C", 0.8333, 0.0, 0.4624], ["C", 0.6667, 0.1667, 0.4624], ["C", 0.8333, 0.5, 0.4624], ["C", 0.0, 0.8333, 0.4624], ["C", 0.0, 0.3333, 0.4624], ["Si", 0.1667, 0.6667, 0.4223], ["Si", 0.3333, 0.0, 0.4223], ["Si", 0.1667, 0.1667, 0.4223], ["Si", 0.3333, 0.5, 0.4223], ["Si", 0.5, 0.8333, 0.4223], ["Si", 0.5, 0.3333, 0.4223], ["Si", 0.6667, 0.6667, 0.4223], ["Si", 0.8333, 0.0, 0.4223], ["Si", 0.6667, 0.1667, 0.4223], ["Si", 0.8333, 0.5, 0.4223], ["Si", 0.0, 0.8333, 0.4223], ["Si", 0.0, 0.3333, 0.4223], ["C", 1.0, 0.5, 0.409], ["C", 0.1667, 0.8333, 0.409], ["C", 0.0, 0.0, 0.409], ["C", 0.1667, 0.3333, 0.409], ["C", 0.3333, 0.6667, 0.409], ["C", 0.3333, 0.1667, 0.409], ["C", 0.5, 0.5, 0.409], ["C", 0.6667, 0.8333, 0.409], ["C", 0.5, 1.0, 0.409], ["C", 0.6667, 0.3333, 0.409], ["C", 0.8333, 0.6667, 0.409], ["C", 0.8333, 0.1667, 0.409], ["Si", 1.0, 0.5, 0.3687], ["Si", 0.1667, 0.8333, 0.3687], ["Si", 0.0, 0.0, 0.3687], ["Si", 0.1667, 0.3333, 0.3687], ["Si", 0.3333, 0.6667, 0.3687], ["Si", 0.3333, 0.1667, 0.3687], ["Si", 0.5, 0.5, 0.3687], ["Si", 0.6667, 0.8333, 0.3687], ["Si", 0.5, 1.0, 0.3687], ["Si", 0.6667, 0.3333, 0.3687], ["Si", 0.8333, 0.6667, 0.3687], ["Si", 0.8333, 0.1667, 0.3687], ["C", 0.1667, 0.6667, 0.3553], ["C", 0.3333, 0.0, 0.3553], ["C", 0.1667, 0.1667, 0.3553], ["C", 0.3333, 0.5, 0.3553], ["C", 0.5, 0.8333, 0.3553], ["C", 0.5, 0.3333, 0.3553], ["C", 0.6667, 0.6667, 0.3553], ["C", 0.8333, 0.0, 0.3553], ["C", 0.6667, 0.1667, 0.3553], ["C", 0.8333, 0.5, 0.3553], ["C", 0.0, 0.8333, 0.3553], ["C", 0.0, 0.3333, 0.3553], ["H", 0.1667, 0.6667, 0.3325], ["H", 0.3333, 0.0, 0.3325], ["H", 0.1667, 0.1667, 0.3325], ["H", 0.3333, 0.5, 0.3325], ["H", 0.5, 0.8333, 0.3325], ["H", 0.5, 0.3333, 0.3325], ["H", 0.6667, 0.6667, 0.3325], ["H", 0.8333, 0.0, 0.3325], ["H", 0.6667, 0.1667, 0.3325], ["H", 0.8333, 0.5, 0.3325], ["H", 0.0, 0.8333, 0.3325], ["H", 0.0, 0.3333, 0.3325], ["Si", 0.9924, 0.4979, 0.0001], ["Si", 0.1643, 0.8332, 0.9996], ["Si", 0.9978, 0.0022, 0.9991], ["Si", 0.1614, 0.3325, 0.9994], ["Si", 0.3293, 0.6663, 0.9985], ["Si", 0.3331, 0.1704, 0.9998], ["Si", 0.4944, 0.5048, 0.9972], ["Si", 0.6657, 0.8335, 0.9992], ["Si", 0.4951, 0.9999, 0.0007], ["Si", 0.6622, 0.3332, 0.0005], ["Si", 0.8306, 0.6685, 0.0004], ["Si", 0.8297, 0.1688, 0.9997], ["C", 0.1631, 0.6654, 0.0127], ["C", 0.3295, 0.0007, 0.0136], ["C", 0.1646, 0.1671, 0.0128], ["C", 0.3289, 0.5006, 0.0124], ["C", 0.4974, 0.833, 0.0124], ["C", 0.4978, 0.3389, 0.0126], ["C", 0.6626, 0.6664, 0.0129], ["C", 0.831, 0.0014, 0.0128], ["C", 0.6626, 0.166, 0.0138], ["C", 0.8285, 0.5006, 0.0138], ["C", 0.9988, 0.8356, 0.013], ["C", 0.9963, 0.3338, 0.0136], ["Si", 0.1662, 0.6662, 0.0531], ["Si", 0.3325, 0.0001, 0.0535], ["Si", 0.1663, 0.1665, 0.0532], ["Si", 0.3327, 0.5002, 0.0529], ["Si", 0.4997, 0.8331, 0.0531], ["Si", 0.4997, 0.3351, 0.053], ["Si", 0.6655, 0.6661, 0.0531], ["Si", 0.8329, 0.0002, 0.0531], ["Si", 0.666, 0.1663, 0.0536], ["Si", 0.8324, 0.5001, 0.0536], ["Si", 0.0001, 0.8341, 0.0533], ["Si", 0.9996, 0.3335, 0.0534], ["C", 0.1667, 0.5, 0.0668], ["C", 0.3333, 0.8333, 0.0668], ["C", 0.1667, 1.0, 0.0668], ["C", 0.3333, 0.3333, 0.0668], ["C", 0.5, 0.6667, 0.0668], ["C", 0.5, 0.1667, 0.0668], ["C", 0.6667, 0.5, 0.0668], ["C", 0.8333, 0.8333, 0.0668], ["C", 0.6667, 1.0, 0.0668], ["C", 0.8333, 0.3333, 0.0668], ["C", 0.0, 0.6667, 0.0668], ["C", 0.0, 0.1667, 0.0668], ["Si", 0.1667, 0.5, 0.1071], ["Si", 0.3333, 0.8333, 0.1071], ["Si", 0.1667, 1.0, 0.1071], ["Si", 0.3333, 0.3333, 0.1071], ["Si", 0.5, 0.6667, 0.1071], ["Si", 0.5, 0.1667, 0.1071], ["Si", 0.6667, 0.5, 0.1071], ["Si", 0.8333, 0.8333, 0.1071], ["Si", 0.6667, 1.0, 0.1071], ["Si", 0.8333, 0.3333, 0.1071], ["Si", 0.0, 0.6667, 0.1071], ["Si", 0.0, 0.1667, 0.1071], ["C", 0.1667, 0.6667, 0.1205], ["C", 0.3333, 0.0, 0.1205], ["C", 0.1667, 0.1667, 0.1205], ["C", 0.3333, 0.5, 0.1205], ["C", 0.5, 0.8333, 0.1205], ["C", 0.5, 0.3333, 0.1205], ["C", 0.6667, 0.6667, 0.1205], ["C", 0.8333, 0.0, 0.1205], ["C", 0.6667, 0.1667, 0.1205], ["C", 0.8333, 0.5, 0.1205], ["C", 0.0, 0.8333, 0.1205], ["C", 0.0, 0.3333, 0.1205], ["Si", 0.1667, 0.6667, 0.1607], ["Si", 0.3333, 0.0, 0.1607], ["Si", 0.1667, 0.1667, 0.1607], ["Si", 0.3333, 0.5, 0.1607], ["Si", 0.5, 0.8333, 0.1607], ["Si", 0.5, 0.3333, 0.1607], ["Si", 0.6667, 0.6667, 0.1607], ["Si", 0.8333, 0.0, 0.1607], ["Si", 0.6667, 0.1667, 0.1607], ["Si", 0.8333, 0.5, 0.1607], ["Si", 0.0, 0.8333, 0.1607], ["Si", 0.0, 0.3333, 0.1607], ["C", 1.0, 0.5, 0.174], ["C", 0.1667, 0.8333, 0.174], ["C", 0.0, 0.0, 0.174], ["C", 0.1667, 0.3333, 0.174], ["C", 0.3333, 0.6667, 0.174], ["C", 0.3333, 0.1667, 0.174], ["C", 0.5, 0.5, 0.174], ["C", 0.6667, 0.8333, 0.174], ["C", 0.5, 1.0, 0.174], ["C", 0.6667, 0.3333, 0.174], ["C", 0.8333, 0.6667, 0.174], ["C", 0.8333, 0.1667, 0.174], ["Si", 1.0, 0.5, 0.2143], ["Si", 0.1667, 0.8333, 0.2143], ["Si", 0.0, 0.0, 0.2143], ["Si", 0.1667, 0.3333, 0.2143], ["Si", 0.3333, 0.6667, 0.2143], ["Si", 0.3333, 0.1667, 0.2143], ["Si", 0.5, 0.5, 0.2143], ["Si", 0.6667, 0.8333, 0.2143], ["Si", 0.5, 1.0, 0.2143], ["Si", 0.6667, 0.3333, 0.2143], ["Si", 0.8333, 0.6667, 0.2143], ["Si", 0.8333, 0.1667, 0.2143], ["C", 0.1667, 0.6667, 0.2277], ["C", 0.3333, 0.0, 0.2277], ["C", 0.1667, 0.1667, 0.2277], ["C", 0.3333, 0.5, 0.2277], ["C", 0.5, 0.8333, 0.2277], ["C", 0.5, 0.3333, 0.2277], ["C", 0.6667, 0.6667, 0.2277], ["C", 0.8333, 0.0, 0.2277], ["C", 0.6667, 0.1667, 0.2277], ["C", 0.8333, 0.5, 0.2277], ["C", 0.0, 0.8333, 0.2277], ["C", 0.0, 0.3333, 0.2277], ["H", 0.1667, 0.6667, 0.2504], ["H", 0.3333, 0.0, 0.2504], ["H", 0.1667, 0.1667, 0.2504], ["H", 0.3333, 0.5, 0.2504], ["H", 0.5, 0.8333, 0.2504], ["H", 0.5, 0.3333, 0.2504], ["H", 0.6667, 0.6667, 0.2504], ["H", 0.8333, 0.0, 0.2504], ["H", 0.6667, 0.1667, 0.2504], ["H", 0.8333, 0.5, 0.2504], ["H", 0.0, 0.8333, 0.2504], ["H", 0.0, 0.3333, 0.2504], ["O", 0.989, 0.0052, 0.964], ["O", 0.1768, 0.2173, 0.9112], ["Nb", 0.3116, 0.8672, 0.8033], ["O", 0.9965, 0.4576, 0.6193], ["O", 0.9178, 0.9057, 0.672], ["O", 0.3559, 0.5813, 0.8978], ["O", 0.4776, 1.0, 0.9655], ["O", 0.8322, 0.183, 0.9652], ["Ti", 0.9732, 0.6497, 0.9387], ["O", 0.7488, 0.4249, 0.7222], ["O", 0.6667, 0.8657, 0.6181], ["O", 0.7905, 0.7072, 0.8113], ["O", 0.4977, 0.4758, 0.7243], ["O", 0.8968, 0.6355, 0.6639], ["O", 0.1771, 0.1837, 0.8254], ["O", 0.703, 0.4387, 0.7769], ["O", 0.0019, 0.4162, 0.6783], ["O", 0.8745, 0.0053, 0.9168], ["O", 0.4762, 0.9532, 0.6656], ["O", 0.6529, 0.6981, 0.9163], ["O", 0.3362, 0.6758, 0.9634], ["O", 0.0673, 0.9889, 0.7655], ["O", 0.6552, 0.3135, 0.9659], ["Ti", 0.2415, 0.1733, 0.6527], ["Nb", 0.8234, 0.3699, 0.7598], ["O", 0.602, 0.5359, 0.6741], ["O", 0.2741, 0.4965, 0.8343], ["O", 0.7083, 0.3769, 0.672], ["O", 0.6388, 0.2014, 0.9184], ["O", 0.9514, 0.4274, 0.7915], ["Ti", 0.9959, 0.8503, 0.6451], ["O", 0.0075, 0.6535, 0.7172], ["O", 0.9621, 0.7235, 0.7716], ["Nb", 0.2857, 0.1178, 0.7499], ["O", 0.208, 0.425, 0.7837], ["O", 0.2036, 0.2575, 0.7303], ["O", 0.1836, 0.9658, 0.7211], ["O", 0.1363, 0.3053, 0.6183], ["O", 0.0052, 0.9857, 0.6181], ["Nb", 0.0398, 0.1892, 0.9335], ["O", 0.1462, 0.8211, 0.617], ["O", 0.5049, 0.4193, 0.8234], ["O", 0.9555, 0.3633, 0.7328], ["O", 0.8116, 0.1472, 0.6647], ["O", 0.4863, 0.8311, 0.9242], ["Nb", 0.9683, 0.8646, 0.7976], ["O", 0.2937, 0.7968, 0.8883], ["Ti", 0.0805, 0.3192, 0.7105], ["O", 0.8255, 0.9554, 0.7909], ["O", 0.2394, 0.5015, 0.724], ["O", 0.3539, 0.1803, 0.9654], ["O", 0.1489, 0.3185, 0.9651], ["O", 0.6764, 0.3573, 0.6178], ["Nb", 0.559, 0.3728, 0.7014], ["O", 0.8426, 0.6826, 0.9657], ["O", 0.1893, 0.7116, 0.6711], ["O", 0.8288, 0.1634, 0.616], ["O", 0.1341, 0.6584, 0.9241], ["Nb", 0.2843, 0.6621, 0.8649], ["O", 0.3939, 0.2608, 0.6746], ["O", 0.3252, 0.1843, 0.618], ["O", 0.3773, 0.8187, 0.8366], ["O", 0.482, 0.5226, 0.9625], ["O", 0.165, 0.8213, 0.9648], ["Nb", 0.6502, 0.9955, 0.6452], ["O", 0.5048, 0.573, 0.7762], ["Nb", 0.9868, 0.3012, 0.6445], ["O", 0.3412, 0.0093, 0.9212], ["O", 0.9584, 0.2995, 0.9166], ["Nb", 0.3089, 0.8272, 0.9331], ["Nb", 0.8152, 0.3193, 0.936], ["O", 0.9563, 0.7915, 0.9188], ["Ti", 0.6318, 0.5384, 0.7965], ["O", 0.1146, 0.2576, 0.67], ["Nb", 0.4728, 0.6505, 0.9315], ["Nb", 0.6974, 0.5143, 0.6432], ["Ti", 0.4801, 0.1483, 0.9435], ["Nb", 0.0095, 0.8096, 0.7346], ["O", 0.722, 0.1715, 0.7669], ["O", 0.3417, 0.0212, 0.7761], ["O", 0.8377, 0.6852, 0.6175], ["Ti", 0.8986, 0.5065, 0.691], ["O", 0.9642, 0.4904, 0.9657], ["O", 0.3308, 0.7105, 0.6196], ["O", 0.6676, 0.9067, 0.7352], ["O", 0.5148, 0.0114, 0.6162], ["O", 0.4514, 0.2056, 0.7268], ["Nb", 0.8288, 0.8396, 0.9357], ["Nb", 0.8022, 0.9324, 0.7019], ["O", 0.9305, 0.1164, 0.7135], ["O", 0.6547, 0.8703, 0.6749], ["Nb", 0.686, 0.9769, 0.7715], ["O", 0.6723, 0.824, 0.9645], ["O", 0.135, 0.8799, 0.8156], ["Ti", 0.1309, 0.5159, 0.8082], ["O", 0.8375, 0.7976, 0.7232], ["O", 0.5039, 0.9005, 0.7874], ["O", 0.5438, 0.5123, 0.6187], ["O", 0.1887, 0.978, 0.6587], ["Nb", 0.3411, 0.4491, 0.7489], ["O", 0.1075, 0.5844, 0.8451], ["Nb", 0.3045, 0.3545, 0.8138], ["O", 0.341, 0.2856, 0.7746], ["O", 0.8406, 0.4919, 0.9195], ["O", 0.2071, 0.688, 0.7876], ["Nb", 0.2961, 0.8347, 0.6462]]}, "structure_after_r2scan": {"lattice_angstrom": [[9.228, 5.328, 0.0], [-9.228, 5.328, 0.0], [0.0, 0.0, 47.008]], "sites_fractional": [["Si", 0.9977, 0.493, 0.5835], ["Si", 0.1645, 0.8294, 0.5816], ["Si", 0.0021, 0.9973, 0.5824], ["Si", 0.1625, 0.3289, 0.5839], ["Si", 0.3338, 0.6712, 0.5845], ["Si", 0.3343, 0.1698, 0.5842], ["Si", 0.5098, 0.5018, 0.5854], ["Si", 0.6671, 0.836, 0.5826], ["Si", 0.502, 0.0009, 0.5831], ["Si", 0.6669, 0.3347, 0.5828], ["Si", 0.8365, 0.6713, 0.5813], ["Si", 0.8298, 0.1644, 0.581], ["C", 0.1647, 0.662, 0.5699], ["C", 0.3334, 0.0004, 0.5708], ["C", 0.1672, 0.1668, 0.5701], ["C", 0.3355, 0.5002, 0.5737], ["C", 0.5001, 0.8335, 0.5695], ["C", 0.5003, 0.3337, 0.5699], ["C", 0.668, 0.6697, 0.5697], ["C", 0.835, 0.9996, 0.5695], ["C", 0.6654, 0.1676, 0.5691], ["C", 0.8351, 0.5014, 0.5699], ["C", 0.002, 0.8335, 0.5681], ["C", 0.9991, 0.3304, 0.569], ["Si", 0.166, 0.6652, 0.5296], ["Si", 0.3336, 0.0006, 0.5299], ["Si", 0.1668, 0.1668, 0.5297], ["Si", 0.334, 0.5, 0.5308], ["Si", 0.4998, 0.833, 0.5295], ["Si", 0.4998, 0.3334, 0.5298], ["Si", 0.6663, 0.6671, 0.5295], ["Si", 0.8337, 0.9997, 0.5293], ["Si", 0.666, 0.1669, 0.5292], ["Si", 0.834, 0.5002, 0.5295], ["Si", 0.0002, 0.8332, 0.5287], ["Si", 0.0001, 0.3329, 0.5292], ["C", 0.1667, 0.5, 0.5161], ["C", 0.3333, 0.8333, 0.5161], ["C", 0.1667, 1.0, 0.5161], ["C", 0.3333, 0.3333, 0.5161], ["C", 0.5, 0.6667, 0.5161], ["C", 0.5, 0.1667, 0.5161], ["C", 0.6667, 0.5, 0.5161], ["C", 0.8333, 0.8333, 0.5161], ["C", 0.6667, 1.0, 0.5161], ["C", 0.8333, 0.3333, 0.5161], ["C", 0.0, 0.6667, 0.5161], ["C", 0.0, 0.1667, 0.5161], ["Si", 0.1667, 0.5, 0.4758], ["Si", 0.3333, 0.8333, 0.4758], ["Si", 0.1667, 1.0, 0.4758], ["Si", 0.3333, 0.3333, 0.4758], ["Si", 0.5, 0.6667, 0.4758], ["Si", 0.5, 0.1667, 0.4758], ["Si", 0.6667, 0.5, 0.4758], ["Si", 0.8333, 0.8333, 0.4758], ["Si", 0.6667, 1.0, 0.4758], ["Si", 0.8333, 0.3333, 0.4758], ["Si", 0.0, 0.6667, 0.4758], ["Si", 0.0, 0.1667, 0.4758], ["C", 0.1667, 0.6667, 0.4624], ["C", 0.3333, 0.0, 0.4624], ["C", 0.1667, 0.1667, 0.4624], ["C", 0.3333, 0.5, 0.4624], ["C", 0.5, 0.8333, 0.4624], ["C", 0.5, 0.3333, 0.4624], ["C", 0.6667, 0.6667, 0.4624], ["C", 0.8333, 0.0, 0.4624], ["C", 0.6667, 0.1667, 0.4624], ["C", 0.8333, 0.5, 0.4624], ["C", 0.0, 0.8333, 0.4624], ["C", 0.0, 0.3333, 0.4624], ["Si", 0.1667, 0.6667, 0.4223], ["Si", 0.3333, 0.0, 0.4223], ["Si", 0.1667, 0.1667, 0.4223], ["Si", 0.3333, 0.5, 0.4223], ["Si", 0.5, 0.8333, 0.4223], ["Si", 0.5, 0.3333, 0.4223], ["Si", 0.6667, 0.6667, 0.4223], ["Si", 0.8333, 0.0, 0.4223], ["Si", 0.6667, 0.1667, 0.4223], ["Si", 0.8333, 0.5, 0.4223], ["Si", 0.0, 0.8333, 0.4223], ["Si", 0.0, 0.3333, 0.4223], ["C", 1.0, 0.5, 0.409], ["C", 0.1667, 0.8333, 0.409], ["C", 0.0, 0.0, 0.409], ["C", 0.1667, 0.3333, 0.409], ["C", 0.3333, 0.6667, 0.409], ["C", 0.3333, 0.1667, 0.409], ["C", 0.5, 0.5, 0.409], ["C", 0.6667, 0.8333, 0.409], ["C", 0.5, 1.0, 0.409], ["C", 0.6667, 0.3333, 0.409], ["C", 0.8333, 0.6667, 0.409], ["C", 0.8333, 0.1667, 0.409], ["Si", 1.0, 0.5, 0.3687], ["Si", 0.1667, 0.8333, 0.3687], ["Si", 0.0, 0.0, 0.3687], ["Si", 0.1667, 0.3333, 0.3687], ["Si", 0.3333, 0.6667, 0.3687], ["Si", 0.3333, 0.1667, 0.3687], ["Si", 0.5, 0.5, 0.3687], ["Si", 0.6667, 0.8333, 0.3687], ["Si", 0.5, 1.0, 0.3687], ["Si", 0.6667, 0.3333, 0.3687], ["Si", 0.8333, 0.6667, 0.3687], ["Si", 0.8333, 0.1667, 0.3687], ["C", 0.1667, 0.6667, 0.3553], ["C", 0.3333, 0.0, 0.3553], ["C", 0.1667, 0.1667, 0.3553], ["C", 0.3333, 0.5, 0.3553], ["C", 0.5, 0.8333, 0.3553], ["C", 0.5, 0.3333, 0.3553], ["C", 0.6667, 0.6667, 0.3553], ["C", 0.8333, 0.0, 0.3553], ["C", 0.6667, 0.1667, 0.3553], ["C", 0.8333, 0.5, 0.3553], ["C", 0.0, 0.8333, 0.3553], ["C", 0.0, 0.3333, 0.3553], ["H", 0.1667, 0.6667, 0.3325], ["H", 0.3333, 0.0, 0.3325], ["H", 0.1667, 0.1667, 0.3325], ["H", 0.3333, 0.5, 0.3325], ["H", 0.5, 0.8333, 0.3325], ["H", 0.5, 0.3333, 0.3325], ["H", 0.6667, 0.6667, 0.3325], ["H", 0.8333, 0.0, 0.3325], ["H", 0.6667, 0.1667, 0.3325], ["H", 0.8333, 0.5, 0.3325], ["H", 0.0, 0.8333, 0.3325], ["H", 0.0, 0.3333, 0.3325], ["Si", 0.9942, 0.4972, 0.0004], ["Si", 0.166, 0.8317, 0.9998], ["Si", 0.9992, 0.0014, 0.9998], ["Si", 0.1629, 0.3317, 0.9999], ["Si", 0.3313, 0.6656, 0.9992], ["Si", 0.3343, 0.1683, 0.9999], ["Si", 0.4967, 0.5026, 0.9988], ["Si", 0.6667, 0.8318, 0.9994], ["Si", 0.4967, 0.9989, 0.0011], ["Si", 0.6634, 0.3317, 0.0006], ["Si", 0.8329, 0.6677, 0.0006], ["Si", 0.8312, 0.1682, 0.9999], ["C", 0.1644, 0.6644, 0.0129], ["C", 0.3308, 0.9994, 0.0136], ["C", 0.1663, 0.1663, 0.0129], ["C", 0.3302, 0.4995, 0.0127], ["C", 0.4994, 0.8325, 0.0126], ["C", 0.4989, 0.3366, 0.0128], ["C", 0.665, 0.6658, 0.0132], ["C", 0.8317, 0.0004, 0.0127], ["C", 0.6639, 0.1651, 0.0137], ["C", 0.8297, 0.4995, 0.0137], ["C", 0.0006, 0.8349, 0.0131], ["C", 0.9978, 0.3332, 0.0136], ["Si", 0.1663, 0.6658, 0.0532], ["Si", 0.3325, 0.9998, 0.0535], ["Si", 0.1666, 0.1663, 0.0533], ["Si", 0.3326, 0.4999, 0.0531], ["Si", 0.5001, 0.8331, 0.0532], ["Si", 0.4999, 0.3345, 0.0532], ["Si", 0.6661, 0.6661, 0.0533], ["Si", 0.8328, 0.0, 0.0532], ["Si", 0.6662, 0.1662, 0.0537], ["Si", 0.8323, 0.4998, 0.0536], ["Si", 0.0005, 0.834, 0.0534], ["Si", 0.9997, 0.3334, 0.0535], ["C", 0.1667, 0.5, 0.0668], ["C", 0.3333, 0.8333, 0.0668], ["C", 0.1667, 1.0, 0.0668], ["C", 0.3333, 0.3333, 0.0668], ["C", 0.5, 0.6667, 0.0668], ["C", 0.5, 0.1667, 0.0668], ["C", 0.6667, 0.5, 0.0668], ["C", 0.8333, 0.8333, 0.0668], ["C", 0.6667, 1.0, 0.0668], ["C", 0.8333, 0.3333, 0.0668], ["C", 0.0, 0.6667, 0.0668], ["C", 0.0, 0.1667, 0.0668], ["Si", 0.1667, 0.5, 0.1071], ["Si", 0.3333, 0.8333, 0.1071], ["Si", 0.1667, 1.0, 0.1071], ["Si", 0.3333, 0.3333, 0.1071], ["Si", 0.5, 0.6667, 0.1071], ["Si", 0.5, 0.1667, 0.1071], ["Si", 0.6667, 0.5, 0.1071], ["Si", 0.8333, 0.8333, 0.1071], ["Si", 0.6667, 1.0, 0.1071], ["Si", 0.8333, 0.3333, 0.1071], ["Si", 0.0, 0.6667, 0.1071], ["Si", 0.0, 0.1667, 0.1071], ["C", 0.1667, 0.6667, 0.1205], ["C", 0.3333, 0.0, 0.1205], ["C", 0.1667, 0.1667, 0.1205], ["C", 0.3333, 0.5, 0.1205], ["C", 0.5, 0.8333, 0.1205], ["C", 0.5, 0.3333, 0.1205], ["C", 0.6667, 0.6667, 0.1205], ["C", 0.8333, 0.0, 0.1205], ["C", 0.6667, 0.1667, 0.1205], ["C", 0.8333, 0.5, 0.1205], ["C", 0.0, 0.8333, 0.1205], ["C", 0.0, 0.3333, 0.1205], ["Si", 0.1667, 0.6667, 0.1607], ["Si", 0.3333, 0.0, 0.1607], ["Si", 0.1667, 0.1667, 0.1607], ["Si", 0.3333, 0.5, 0.1607], ["Si", 0.5, 0.8333, 0.1607], ["Si", 0.5, 0.3333, 0.1607], ["Si", 0.6667, 0.6667, 0.1607], ["Si", 0.8333, 0.0, 0.1607], ["Si", 0.6667, 0.1667, 0.1607], ["Si", 0.8333, 0.5, 0.1607], ["Si", 0.0, 0.8333, 0.1607], ["Si", 0.0, 0.3333, 0.1607], ["C", 1.0, 0.5, 0.174], ["C", 0.1667, 0.8333, 0.174], ["C", 0.0, 0.0, 0.174], ["C", 0.1667, 0.3333, 0.174], ["C", 0.3333, 0.6667, 0.174], ["C", 0.3333, 0.1667, 0.174], ["C", 0.5, 0.5, 0.174], ["C", 0.6667, 0.8333, 0.174], ["C", 0.5, 1.0, 0.174], ["C", 0.6667, 0.3333, 0.174], ["C", 0.8333, 0.6667, 0.174], ["C", 0.8333, 0.1667, 0.174], ["Si", 1.0, 0.5, 0.2143], ["Si", 0.1667, 0.8333, 0.2143], ["Si", 0.0, 0.0, 0.2143], ["Si", 0.1667, 0.3333, 0.2143], ["Si", 0.3333, 0.6667, 0.2143], ["Si", 0.3333, 0.1667, 0.2143], ["Si", 0.5, 0.5, 0.2143], ["Si", 0.6667, 0.8333, 0.2143], ["Si", 0.5, 1.0, 0.2143], ["Si", 0.6667, 0.3333, 0.2143], ["Si", 0.8333, 0.6667, 0.2143], ["Si", 0.8333, 0.1667, 0.2143], ["C", 0.1667, 0.6667, 0.2277], ["C", 0.3333, 0.0, 0.2277], ["C", 0.1667, 0.1667, 0.2277], ["C", 0.3333, 0.5, 0.2277], ["C", 0.5, 0.8333, 0.2277], ["C", 0.5, 0.3333, 0.2277], ["C", 0.6667, 0.6667, 0.2277], ["C", 0.8333, 0.0, 0.2277], ["C", 0.6667, 0.1667, 0.2277], ["C", 0.8333, 0.5, 0.2277], ["C", 0.0, 0.8333, 0.2277], ["C", 0.0, 0.3333, 0.2277], ["H", 0.1667, 0.6667, 0.2504], ["H", 0.3333, 0.0, 0.2504], ["H", 0.1667, 0.1667, 0.2504], ["H", 0.3333, 0.5, 0.2504], ["H", 0.5, 0.8333, 0.2504], ["H", 0.5, 0.3333, 0.2504], ["H", 0.6667, 0.6667, 0.2504], ["H", 0.8333, 0.0, 0.2504], ["H", 0.6667, 0.1667, 0.2504], ["H", 0.8333, 0.5, 0.2504], ["H", 0.0, 0.8333, 0.2504], ["H", 0.0, 0.3333, 0.2504], ["O", 0.9909, 0.0039, 0.9645], ["O", 0.178, 0.2071, 0.913], ["Nb", 0.399, 0.8665, 0.8042], ["O", 0.987, 0.4583, 0.6185], ["O", 0.9716, 0.9396, 0.67], ["O", 0.3813, 0.5747, 0.8993], ["O", 0.4815, 0.9983, 0.9656], ["O", 0.8339, 0.1824, 0.9652], ["Ti", 0.9815, 0.65, 0.9391], ["O", 0.8335, 0.4201, 0.7177], ["O", 0.6695, 0.8558, 0.6177], ["O", 0.8809, 0.7067, 0.8131], ["O", 0.5879, 0.464, 0.7263], ["O", 0.924, 0.6599, 0.6625], ["O", 0.2796, 0.1996, 0.8265], ["O", 0.7962, 0.4478, 0.7746], ["O", 0.0481, 0.4151, 0.6749], ["O", 0.8758, 0.0043, 0.9173], ["O", 0.4854, 0.9187, 0.6667], ["O", 0.6667, 0.6954, 0.9176], ["O", 0.3427, 0.6757, 0.964], ["O", 0.1644, 0.9985, 0.7661], ["O", 0.6565, 0.3115, 0.9658], ["Ti", 0.3051, 0.1677, 0.6576], ["Nb", 0.922, 0.3775, 0.7573], ["O", 0.6303, 0.5126, 0.6747], ["O", 0.3646, 0.5073, 0.8334], ["O", 0.7818, 0.396, 0.6674], ["O", 0.6425, 0.1994, 0.9186], ["O", 0.0388, 0.4311, 0.7906], ["Ti", 0.0179, 0.8505, 0.6426], ["O", 0.0606, 0.6697, 0.7154], ["O", 0.027, 0.7316, 0.7686], ["Nb", 0.3755, 0.1181, 0.7511], ["O", 0.2987, 0.424, 0.7832], ["O", 0.2846, 0.2555, 0.7315], ["O", 0.2689, 0.9789, 0.7198], ["O", 0.1298, 0.3078, 0.6191], ["O", 0.0087, 0.9785, 0.6167], ["Nb", 0.0416, 0.1885, 0.9344], ["O", 0.152, 0.8149, 0.6164], ["O", 0.6019, 0.4236, 0.8224], ["O", 0.0628, 0.3924, 0.7334], ["O", 0.8405, 0.1324, 0.6654], ["O", 0.4933, 0.8271, 0.9244], ["Nb", 0.0497, 0.8623, 0.7975], ["O", 0.3061, 0.7792, 0.8861], ["Ti", 0.1791, 0.3163, 0.7102], ["O", 0.91, 0.949, 0.7883], ["O", 0.3428, 0.5067, 0.7229], ["O", 0.3552, 0.1743, 0.9653], ["O", 0.1521, 0.3186, 0.9655], ["O", 0.6757, 0.3482, 0.6174], ["Nb", 0.6393, 0.3604, 0.701], ["O", 0.848, 0.6825, 0.9658], ["O", 0.1816, 0.6876, 0.6682], ["O", 0.8157, 0.1587, 0.6162], ["O", 0.1425, 0.6588, 0.9234], ["Nb", 0.3367, 0.6585, 0.8664], ["O", 0.4742, 0.2317, 0.674], ["O", 0.3343, 0.186, 0.6188], ["O", 0.4508, 0.8212, 0.8387], ["O", 0.4886, 0.5198, 0.9638], ["O", 0.1682, 0.8172, 0.9649], ["Nb", 0.6635, 0.9815, 0.6456], ["O", 0.5959, 0.5794, 0.7767], ["Nb", 0.9823, 0.3051, 0.6421], ["O", 0.3479, 0.0003, 0.9206], ["O", 0.9634, 0.3016, 0.9171], ["Nb", 0.3162, 0.8218, 0.9337], ["Nb", 0.8183, 0.3191, 0.9363], ["O", 0.9705, 0.7971, 0.9193], ["Ti", 0.7275, 0.5417, 0.7956], ["O", 0.2108, 0.2608, 0.6743], ["Nb", 0.4925, 0.6533, 0.9346], ["Nb", 0.7171, 0.5131, 0.6415], ["Ti", 0.4825, 0.1451, 0.9436], ["Nb", 0.0853, 0.837, 0.7326], ["O", 0.8248, 0.1777, 0.7653], ["O", 0.4307, 0.021, 0.7761], ["O", 0.8469, 0.686, 0.6165], ["Ti", 0.9741, 0.5419, 0.6853], ["O", 0.9693, 0.4906, 0.9658], ["O", 0.3311, 0.6999, 0.6189], ["O", 0.734, 0.9121, 0.7344], ["O", 0.5103, 0.9985, 0.6179], ["O", 0.5415, 0.199, 0.7265], ["Nb", 0.841, 0.8418, 0.9363], ["Nb", 0.8612, 0.9641, 0.6987], ["O", 0.9932, 0.144, 0.7124], ["O", 0.693, 0.872, 0.6745], ["Nb", 0.7708, 0.9799, 0.771], ["O", 0.672, 0.8187, 0.9645], ["O", 0.2186, 0.8745, 0.814], ["Ti", 0.2168, 0.5158, 0.8073], ["O", 0.9291, 0.8502, 0.7209], ["O", 0.5974, 0.9109, 0.7901], ["O", 0.5555, 0.5119, 0.6191], ["O", 0.2209, 0.9624, 0.6581], ["Nb", 0.4354, 0.4552, 0.7494], ["O", 0.1703, 0.5632, 0.843], ["Nb", 0.4032, 0.3689, 0.814], ["O", 0.4366, 0.2898, 0.7741], ["O", 0.8465, 0.4941, 0.9199], ["O", 0.3019, 0.6903, 0.787], ["Nb", 0.3075, 0.8262, 0.6459]]}, "definitions": "The barrier for holes is the channel's valence edge less the insulator's, and that for electrons is the insulator's conduction edge less the channel's. By our own rule, the glass's valence edge passes over one filled level for every 20 anions, which in oxides usually puts it 0.2 to 0.7 eV under the highest, and with nitrogen can put it further. Its conduction edge passes over up to as many empty levels that are spread over fewer than ten atoms.", "run_times": ["r²SCAN and HSE06 on the channel's crystal (8 atoms): 8 s on 16 vCPUs (Intel Xeon).", "melt, quench and vibrations of the glass with PET-MAD, 6 runs (104 atoms): 1,770 to 3,631 s each on 4 vCPUs (AMD EPYC).", "r²SCAN relaxation of the glass in the DFT code, 6 runs (104 atoms): 393 to 1,127 s each on 16 vCPUs (AMD EPYC, Intel Xeon).", "levels of the glass in the DFT code, once with HSE06 and twice with dielectric-dependent PBE0, 6 runs (104 atoms): 400 to 1,163 s each on 16 vCPUs (AMD EPYC, Intel Xeon).", "melt and quench of the insulator on the channel with PET-MAD, 10 runs (274 atoms): 1,018 to 2,851 s each on 16 vCPUs (AMD EPYC, Intel Xeon).", "r²SCAN relaxation of the stack in the DFT code, 10 runs (370 atoms): 325 to 964 s each on 16 vCPUs (Intel Xeon)."]}